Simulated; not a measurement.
{"formula": "Ca2MgIr3", "space_group": "P6_3/mmc", "property": "orbital make-up of the electronic states", "method": {"name": "r²SCAN, with Löwdin's projections of the states", "program": "our DFT code", "known_error": "In our tests on 61 crystals, our DFT code and VASP agreed within 0.05 eV on a centre and 1 point on a share nine times in ten, but another choice of orbitals often changes a share by 10 to 60% of itself, and typically moves a centre by 0.1 eV, or by 0.3 for an early metal's d and 0.7 for a metal's p."}, "notes": ["Our DFT code projects the states on free atoms' orbitals, made orthogonal by Löwdin's method, and our own script averages over energy, so counts and shares are approximate.", "A shell's centre is the mean energy of the middle 80% of its filled states, over all its element's atoms, and its marks are the means around their 10% and 90% points. Its count includes its share of the bonds, so a formally empty shell has one too.", "Energies are from the Fermi level, and states are counted down to −12 eV. A shell may have gaps between its marks, so its centre is a mean and needn't be a level. Weight in a distant band can pull a mark far out, and the centre too.", "Densities of states are of both spins, and are converged to about 5%, except beside narrow peaks and in dips. Those at the Fermi level are averaged over about 0.1 eV, so beside a steep edge they take in its tail.", "The rest of the states lies in shells that aren't named, such as most elements' outer s, or in no orbital, as between the atoms. Most metals' empty p shells aren't projected on, so their neighbours' counts and shares take in part of that weight.", "The empty d shell of Ca is projected on for the shares, and not for the counts.", "The d shell of Ca is wide enough to take in part of the neighbours' states, so its weight at the Fermi level can be too high.", "These states are calculated without spin–orbit coupling, which would split Ir 5d."], "caution": "The crystal's structure or ground state is in some doubt; see the notes after the results.", "values": {"filled_shells": {"Ir 5d": {"electrons_per_atom": 8.4, "centre_eV": -2.49, "lower_mark_eV": -4.3, "upper_mark_eV": -0.6}}, "states_at_the_fermi_level_per_eV_per_atom": 0.9, "mean_states_per_eV_per_atom_in_ranges_from_the_fermi_level": {"−1.5 to 0 eV": 0.82, "−0.3 to 0 eV": 0.9, "0 to 0.3 eV": 0.66, "0 to 1.5 eV": 0.57}, "shares_at_the_fermi_level_percent": {"Ir 5d": 82, "Ca 3d": 7, "the rest": 11}, "states_at_the_fermi_level_per_eV_per_atom_of_its_element": {"Ca 3d": 0.18, "Ir 5d": 1.48}}, "structure": {"cell": {"a": 5.468, "c": 8.57}, "sites": [["Ca", "4f", "1/3", "2/3", 0.0717], ["Mg", "2a", 0, 0, 0], ["Ir", "6h", 0.8277, 0.6554, 0.25]], "relaxed_in": "r²SCAN", "starting_structure": "a calculated one from the Open Quantum Materials Database"}, "ground_state": {"method": "r²SCAN", "program": "our DFT code", "energy_above_hull_meV_per_atom": 29, "magnetic_order": "ferromagnetic", "kind_of_order_is_decided_in_this_method": false}, "notes_on_the_results": {"notes": ["Within 1.5 eV of the Fermi level the density of states, per eV and atom and averaged over about 0.1 eV, is highest (1.06) at −0.35 eV. Within 1.5 eV of the Fermi level it is lowest (0.30) at +1.15 eV.", "The remaining notes are on the crystal's structure and ground state.", "The magnetic order is undecided, since the lowest states are too close to rank with confidence. DFT often gives a metal weak moments that the real one lacks, so this one's may not be real.", "The moments vanish in a run with spin–orbit coupling, so the magnetic order that is given may exist only without it."]}, "run_times": {"this_property": ["Our DFT code, r²SCAN single point with density of states, 2 runs (12 atoms, 256 k-points, 1,568-point k-mesh for the density of states, spin-polarised): 38 to 40 s each on 16 vCPUs (AMD EPYC).", "Of these, the runs added for the analysis of the shells (methods run: r²SCAN) used 11 vCPU-minutes.", "Of these, the runs added for the analysis of the Fermi level (methods run: r²SCAN) used 10 vCPU-minutes.", "A calculation may also rest on runs that weren't added for it."]}}